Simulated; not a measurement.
{"formula": "Y2SiO5", "space_group": "Pnma", "property": "band gap", "method": {"name": "HSE06, without phonons or spin–orbit coupling, but for the values that name the coupling", "program": "dft"}, "notes": ["HSE06's band edges were sought on its k-mesh, at points where the ground state's bands lie at or near their edges, and where its own levels pointed to a narrower gap. So a place that symmetry doesn't fix is usually taken from those bands, and is only rough.", "Coordinates of k are in the reciprocal axes of the conventional cell."], "caution": "The crystal's structure or ground state is in some doubt; see the notes after the results.", "structure": {"cell": {"a": 10.12, "b": 3.651, "c": 10.704}, "sites": [["Y", "4c", 0.0999, 0.25, 0.214], ["Y", "4c", 0.1395, 0.25, 0.5527], ["Si", "4c", 0.1827, 0.25, 0.8719], ["O", "4c", 0.0249, 0.25, 0.8436], ["O", "4c", 0.2228, 0.25, 0.0247], ["O", "4c", 0.2662, 0.25, 0.7342], ["O", "4c", 0.2772, 0.25, 0.3744], ["O", "4c", 0.4902, 0.25, 0.1055]], "relaxed_in": "r²SCAN", "starting_structure": "a calculated one from the Alexandria database"}, "values": {"band_gap_eV": 6.07, "gap_type": "indirect", "valence_top_at": "near k = (0.08, 0.43, 0.02)", "conduction_bottom_at": "Γ", "least_direct_gap_eV": 6.36, "least_direct_gap_at": "near k = (0, 0.39, 0)", "band_gap_with_spin_orbit_eV": 6.07}, "measured": ["Measured on Y2SiO5 (C2/c): optical gap 6.69 eV (8 K)."], "ground_state": {"method": "r²SCAN", "program": "dft", "energy_above_hull_meV_per_atom": 80, "band_gap_eV": 5.0, "magnetic_order": "none"}, "notes_on_the_results": {"notes": ["Spin–orbit coupling doesn't change the gap in r²SCAN on this structure, and so is taken not to change HSE06's.", "The remaining notes are on the crystal's structure and ground state.", "The crystal lies 80 meV per atom above another structure of this formula, a measured one (COD 1542007) in space group C2/c."], "on_the_method": {"known_error": "In our tests on 19 crystals other than halides to which it gave over 6 eV, HSE06 missed the measured gap, mostly an edge of absorption, by 0.65 eV on average, and was usually too narrow."}}, "run_times": {"this_property": ["HSE06 single point with band energies (32 atoms, 12 k-points, bands at 7 k-points): 34 s on 16 vCPUs (AMD EPYC).", "r²SCAN+SOC single point with band energies (32 atoms, 32 k-points, with a search for the band edges over many further k-points): 35 s on 16 vCPUs (AMD EPYC).", "Together these used 18 vCPU-minutes.", "Of these, the runs added for a study of the band edges with spin–orbit coupling (methods run: r²SCAN+SOC) used 9.3 vCPU-minutes.", "A calculation may also rest on runs that weren't added for it."]}}